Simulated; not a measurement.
{"formula": "TiO2", "space_group": "Pnma", "property": "electronic permittivity and Born charges", "method": {"name": "HSE06 perturbation theory, with the ions held, on the structure from r²SCAN", "program": "dft", "known_error": "In our tests of HSE06 on 19 crystals without moments, the electronic permittivity was typically 2% from the measured one, and at worst 35% too low."}, "notes": ["The indices and the reflectance, at normal incidence, hold well below the gap and above the vibrations, and the polarisability is by Clausius and Mossotti's relation. A single permittivity is a mean over directions, and the single index and the reflectance follow from the mean electronic permittivity. The principal indices are listed lowest first, and the birefringence is their spread.", "Tensors have x along a and y in the plane of a and b, and a Born tensor is that of the atom at its site's listed position, with a row for each direction of the field. An element's sites are numbered in the structure's order.", "The structure's stability wasn't tested in HSE06.", "The remaining notes are on the crystal's structure and ground state.", "A real form can lie above another if it is made at high pressure or temperature. DFT can also misrank two forms, as r²SCAN puts rutile above anatase, and hcp Co above bcc.", "The gap in r²SCAN is typically 20 to 30% too narrow, by our tests."], "values": {"electronic_permittivity": 5.13, "refractive_index": 2.26, "principal_refractive_indices": [2.082, 2.247, 2.451], "birefringence": 0.369, "reflectance_below_the_gap": 0.15, "electronic_polarisability_Å3_per_formula_unit": 4.7, "electronic_permittivity_tensor": [[5.05, 0, 0], [0, 6.01, 0], [0, 0, 4.33]], "born_charges_e": [{"site": "Ti", "mean": 5.57, "tensor": [[5.49, 0, 1.03], [0, 6.83, 0], [0.6, 0, 4.4]]}, {"site": "O1", "mean": -2.88, "tensor": [[-2.65, 0, -1.84], [0, -2.83, 0], [-1.94, 0, -3.15]]}, {"site": "O2", "mean": -2.7, "tensor": [[-2.84, 0, 0.38], [0, -4.0, 0], [0.08, 0, -1.25]]}]}, "measured": ["Measured on TiO2 (rutile, P42/mnm): electronic permittivity 7 (single crystal, direction not clearly stated).", "Measured on TiO2 (rutile, P42/mnm): electronic permittivity 7.37 (weighted mean over directions).", "Measured on TiO2 (anatase, I41/amd): refractive index 2.55 (powder).", "Measured on TiO2 (phase not stated): refractive index 2.7 (in the visible).", "Measured on TiO2 (phase not stated): size of the birefringence 0.287 (single crystal).", "Measured on TiO2 (rutile, P42/mnm): size of the birefringence 0.287 (mean value).", "Measured on TiO2 (rutile, P42/mnm): size of the birefringence 0.287 (at 589 nm)."], "structure": {"cell": {"a": 9.402, "b": 2.959, "c": 4.887}, "sites": [["Ti", "4c", 0.1365, 0.25, 0.0867], ["O", "4c", 0.2648, 0.25, 0.3785], ["O", "4c", 0.4736, 0.25, 0.7075]], "relaxed_in": "r²SCAN", "starting_structure": "a measured one from the Crystallography Open Database"}, "ground_state": {"method": "r²SCAN", "program": "dft", "energy_above_hull_meV_per_atom": 57, "magnetic_order": "none"}, "notes_on_the_results": {"notes": ["The remaining notes are on the crystal's structure and ground state.", "The crystal lies 57 meV per atom above another structure of this formula, a measured one (COD 7206075) in space group I4_1/amd."]}, "run_times": {"this_property": ["HSE06 single point (12 atoms, 24 k-points): 10 s on 16 vCPUs (AMD EPYC).", "HSE06 DFPT permittivity and Born charges with their ground state (12 atoms, 24 k-points, 64-point k-mesh for the field's response in a reduced basis, 384-point k-mesh for the sum of the electric susceptibility, 24-point k-mesh for the exact exchange in that response): 27 min on 16 vCPUs (AMD EPYC).", "Together these used 7.1 vCPU-hours."]}}